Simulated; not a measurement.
{"formula": "Na2O2", "space_group": "P-62m", "property": "Bader charges", "method": {"name": "r²SCAN, with Bader's analysis of the density", "program": "our DFT code", "known_error": "In our tests on over 100 crystals, our DFT code's and VASP's mean charges of an element differed by 0.01 e in the median, and by about 0.3 e at most, in perchlorates, where our DFT code's match a calculation with all the electrons."}, "notes": ["A Bader charge is not an oxidation state: in a salt it's usually smaller, and in an alloy it also counts how the atoms share the space.", "Our own script averages the atoms' charges, and gives any maximum of the density on a bond between two like atoms of a non-metal or metalloid to those atoms.", "The remaining notes are on the crystal's structure and ground state.", "The gap in r²SCAN is typically 20 to 30% too narrow, by our tests."], "values": {"mean_charges_e": {"Na": 0.86, "O": -0.86}, "mean_basin_volumes_Å3": {"Na": 8.3, "O": 16.0}}, "structure": {"cell": {"a": 6.156, "c": 4.435}, "sites": [["Na", "3f", 0.2999, 0, 0], ["Na", "3g", 0.6343, 0, 0.5], ["O", "2e", 0, 0, 0.3289], ["O", "4h", "1/3", "2/3", 0.1732]], "relaxed_in": "r²SCAN", "starting_structure": "a measured one from the Crystallography Open Database"}, "ground_state": {"method": "r²SCAN", "program": "our DFT code", "energy_above_hull_meV_per_atom": 0, "magnetic_order": "none"}, "run_times": {"this_property": ["Our DFT code, r²SCAN single point with Bader charges (12 atoms, 324 k-points): 11 s on 4 vCPUs (AMD EPYC)."]}}